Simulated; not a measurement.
{"formula": "La3MnAlS7", "space_group": "P6_3", "property": "piezoelectric response", "method": {"name": "r²SCAN, from the Berry phases and stresses of strained cells, the Born charges and the vibrations at Γ, at 0 K, with those charges from Berry phases, and with the electronic permittivity in HSE06, in its magnetic order", "program": "dft", "known_error": "In our tests of r²SCAN on three crystals like wurtzite, d₃₃ was 2 to 20% from the measured one, and a soft crystal's coefficients, or those whose electrons' and atoms' parts largely cancel, can be much further off; none of those tests was on a magnet."}, "notes": ["The coefficients are the independent ones of one domain, in Voigt's notation, with x along a and y in the plane of a and b. e is for a held strain, and d for a free crystal.", "The remaining notes are on the crystal's structure and ground state.", "r²SCAN can choose the wrong magnetic order, or give one to a crystal that really has none."], "caution": "Some of these results are doubtful; see the notes after them.", "structure": {"cell": {"a": 10.261, "c": 6.064}, "sites": [["La", "6c", 0.1377, 0.3749, 0], ["Mn", "2a", 0, 0, 0.2813], ["Al", "2b", "1/3", "2/3", 0.4198], ["S", "2b", "1/3", "2/3", 0.7851], ["S", "6c", 0.0869, 0.2331, 0.5393], ["S", "6c", 0.1033, 0.5843, 0.2739]], "relaxed_in": "r²SCAN", "starting_structure": "a calculated one from the Materials Project"}, "values": {"largest_longitudinal_e_C_per_m2": 1.75, "largest_longitudinal_d_pC_per_N": 49.0, "largest_shear_d_pC_per_N": 51.1, "size_of_hydrostatic_d_pC_per_N": 15.6, "largest_longitudinal_g_mV_m_per_N": 167, "largest_thickness_coupling_k2_percent": 18.0, "largest_shear_thickness_coupling_k2_percent": 17.1, "largest_clamped_film_e31f_C_per_m2": 1.37, "largest_harvesting_figure_GPa": 7.5, "e_C_per_m2": {"e14": -0.05, "e15": 0.09, "e31": 0.14, "e33": -1.75}, "d_pC_per_N": {"d14": -1.4, "d15": 2.5, "d31": 16.7, "d33": -49.0}, "elastic_constants_GPa": {"C11": 111, "C12": 38.2, "C13": 48.0, "C33": 68.3, "C44": 36.5}}, "ground_state": {"method": "r²SCAN", "program": "dft", "energy_above_hull_meV_per_atom": 0, "magnetic_order": "antiferromagnetic"}, "notes_on_the_results": {"notes": ["Perturbation theory here doesn't take r²SCAN with spin, so the electronic permittivity, on which k² and g rest in part, is HSE06's. The field's k-mesh was a little too coarse. So HSE06's response is corrected by half of the change that PBEsol+U shows from that mesh to a converged one, since HSE06's electronic permittivity changed by about that share in our tests. Uncorrected, the mean electronic permittivity is 6.01. In our tests HSE06's electronic permittivity was 5% below the measured one in MnO, and 7 to 25% below PBEsol+U's in four oxides.", "The longitudinal e is largest in size along c, at −1.75 C/m². Of that, −0.16 comes from the electrons with the atoms held, and −1.59 from the atoms' shifts, to which the vibration at 137 cm⁻¹ (52% S and 43% Mn, by kinetic energy) gives −0.92.", "A plate's most nearly longitudinal thickness vibration has a coupling k² of up to 18.0%, with the plate's normal along c. Along it, the static permittivity with the cell held is 23.1, and the stiffness against stretching is 68 GPa. A shear thickness vibration's k² is up to 17.1%, with the normal along any direction 34° from c. Its motion is along (x, y, z) = (0.74, 0.01, −0.68) if the normal lies between x and z, with an e of 0.88 C/m² in size and a stiffness at zero field of 20.2 GPa. The static permittivity along that normal is 20.9.", "In a film that its substrate holds in the plane, the transverse coefficient e₃₁,f, which is the charge on its faces for a stretch in the plane, is up to 1.37 C/m² in size, with the film's normal along c. With that normal, e₃₁,f is +1.37 C/m² for any stretch in the plane. Of the +1.37, +0.15 comes from the electrons with the atoms held, and +1.22 from the atoms' shifts. The harvesting figure e₃₁,f²/ε is up to 7.5 GPa, with the normal along c, where the film's relative permittivity is 28.1.", "In size, the largest longitudinal d is 49.0 pC/N, along c. The largest voltage coefficient g of a plate with electrodes on its faces, which is d over the free crystal's permittivity, both along its normal, is 167 mV m/N, along c. The largest shear coefficient of any cut is 51.1 pC/N in size, with the field along any direction 35° from c, and the shear in a plane that contains the field. The hydrostatic coefficient, which is the polarisation that an equal pressure on all sides gives, is 15.6 pC/N in size. For a field along the polar axis, in whichever sense gives the larger result, the least of the three principal strain coefficients is −16.7 pC/N.", "For comparison, the crystal was relaxed again and calculated wholly in PBEsol, with a U of 3.9 eV on Mn. Its volume there is 3.9% smaller. That gives a largest longitudinal e of 1.34 C/m² and d of 33.3 pC/N. That relaxation, and any run in PBEsol with phonons or Berry phases, count in this record's times, but not in its values.", "The remaining notes are on the crystal's structure and ground state.", "Without a U, the gap in r²SCAN of a compound with moments on an open d shell can be several times too narrow."]}, "run_times": {"this_property": ["r²SCAN finite-difference Γ-point phonons with their ground state (24 atoms, 45 k-points, spin-polarised): 28 min on 16 vCPUs (AMD EPYC).", "r²SCAN single point with Berry-phase polarisation, 30 runs (24 atoms, spin-polarised): from 87 s (36 k-points) to 3.0 min (45 k-points) on 16 vCPUs, summing to 73 min.", "HSE06 single point (24 atoms, 12 k-points, spin-polarised): 76 s on 16 vCPUs (AMD EPYC).", "HSE06 DFPT permittivity and Born charges with their ground state (24 atoms, 12 k-points, spin-polarised): 23 min on 32 vCPUs (AMD EPYC).", "PBEsol+U single point (24 atoms, 36 k-points, spin-polarised): 33 s on 4 vCPUs (AMD EPYC).", "PBEsol+U single point, 2 runs (24 atoms, spin-polarised): 28 s (112 k-points) and 32 s (96 k-points) on 16 vCPUs (AMD EPYC).", "PBEsol+U single point with band energies, 6 runs (24 atoms, spin-polarised): from 32 s (96 k-points, bands at 31 k-points) to 1.8 min (112 k-points, bands at 31 k-points) on 16 vCPUs, summing to 5.8 min.", "PBEsol+U DFPT permittivity and Born charges with their ground state, 2 runs (24 atoms, spin-polarised): 1.9 min (12 k-points) and 11 min (45 k-points, 96-point k-mesh for the field's response in a reduced basis) on 16 vCPUs.", "PBEsol+U relaxation (24 atoms, 36 k-points, spin-polarised, 6 steps): 31 s on 16 vCPUs (AMD EPYC).", "PBEsol+U DFPT Γ-point phonons, permittivity and Born charges with their ground state (24 atoms, 45 k-points, 288-point k-mesh for the field's response in a reduced basis, spin-polarised): 30 min on 32 vCPUs (Intel Xeon).", "PBEsol+U single point with Berry-phase polarisation, 5 runs (24 atoms, 45 k-points, spin-polarised): 81 s to 2.8 min each on 16 vCPUs (AMD EPYC), summing to 9.7 min.", "Together these used 64 vCPU-hours."]}}